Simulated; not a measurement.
{"formula": "Na2PuBr6", "space_group": "Pnnm", "property": "Bader charges", "method": {"name": "r²SCAN+U (U = 1 eV on Pu), with Bader's analysis of the density", "program": "our DFT code", "known_error": "In our tests on over 100 crystals, our DFT code's and VASP's mean charges of an element differed by 0.01 e in the median, and by about 0.3 e at most, in perchlorates, where our DFT code's match a calculation with all the electrons."}, "notes": ["A Bader charge is not an oxidation state: in a salt it's usually smaller, and in an alloy it also counts how the atoms share the space.", "Our own script averages the atoms' charges, and gives any maximum of the density on a bond between two like atoms of a non-metal or metalloid to those atoms.", "The values leave out spin–orbit coupling.", "The remaining notes are on the crystal's structure and ground state.", "With spin–orbit coupling a gap in r²SCAN+U is usually too narrow, so it needn't be nearer the real one than the gap without.", "r²SCAN+U can choose the wrong magnetic order, or give one to a crystal that really has none."], "caution": "The crystal's structure or ground state is in some doubt; see the notes after the results.", "values": {"mean_charges_e": {"Na": 0.88, "Pu": 2.13, "Br": -0.65}, "mean_basin_volumes_Å3": {"Na": 9.9, "Pu": 19.3, "Br": 42.8}}, "structure": {"cell": {"a": 6.673, "b": 7.409, "c": 12.254}, "sites": [["Na", "4e", 0, 0, 0.1778], ["Pu", "2c", 0, 0.5, 0], ["Br", "4g", 0.2295, 0.189, 0], ["Br", "8h", 0.2369, 0.6676, 0.1563]], "relaxed_in": "r²SCAN+U (U = 1 eV on Pu)", "starting_structure": "a calculated one from the Alexandria database"}, "ground_state": {"method": "r²SCAN+U", "program": "our DFT code", "energy_above_hull_meV_per_atom": 0, "magnetic_order": "ferromagnetic", "kind_of_order_is_decided_in_this_method": false}, "notes_on_the_results": {"notes": ["The basins leave out 2% of the cell, where the density is under 0.001 electrons per bohr³.", "The remaining notes are on the crystal's structure and ground state.", "The ground state's moments on plutonium are the spins alone, without the orbital moments that spin–orbit coupling brings. The real moments on plutonium, and their order, may be quite different, or they may vanish.", "The magnetic order is undecided, since the lowest states are too close to rank with confidence."]}, "run_times": {"this_property": ["Our DFT code, r²SCAN+U single point with Bader charges (18 atoms, 64 k-points, spin-polarised): 1.8 min on 16 vCPUs (Intel Xeon)."]}}